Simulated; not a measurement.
{"title": "Diffusion of Na through TiN, by Ti vacancies", "series": ["Guests in TiN, on the Ti site", "Na in conducting nitrides, on a metal's site"], "method": "Plane-wave PAW DFT in our DFT code, in a neutral periodic cell of the ideal crystal, of fixed size, at 0 K, with no zero-point energy or spin–orbit coupling. The learned potential PET-OMat-S 1.0 proposed starting structures, and gives none of the values. r²SCAN relaxed them with quicker settings: a 2×2×2 k-mesh, a smearing of 0.2 eV, coarser grids, larger cores for a host's late metals, and plane waves that fade out around 390 eV. r²SCAN's energies are single points at those structures, on a 6×6×6 mesh (interpolated from a coarser one) with that cutoff at 510 eV and a search for lower electronic and magnetic states, and are extrapolated from a smearing of 0.1 eV to none. PBEsol, RPBE and optB86b-vdW gave single points on the coarse mesh, with spin only where r²SCAN has moments and with those structures stretched to each one's own lattice, and take r²SCAN's correction for the mesh.", "search": "The potential found 4 forms and tried 29 paths between them. r²SCAN then made 5 relaxations, screened the saddles that could matter by single points, and made 4 climbing-image elastic bands, from bent starts. No saddle's vibrations were calculated. The search allows one vacancy, within 5.4 Å of the guest, and at most one host atom on a wrong site, so it leaves out clusters of vacancies. This is diffusion through the perfect lattice, while in a real film grain boundaries are often much faster.", "definitions": "The migration barrier is the highest saddle of the lowest path found on which the guest can travel without end, over the defect's lowest form. The pair has to travel as a whole, so the vacancy must also get round the guest, or leave it and come back. A binding energy is positive where the two attract. The activation energies are the highest saddle over the lone guest on its site, with and without the cost of making the vacancy, and hold at low temperature while few guests are paired. But where a vacancy costs less than the binding energy, most guests on these sites are paired in equilibrium, so the one with equilibrium vacancies counts from the pair, and equals the migration barrier. Clusters aren't allowed for. A guest that prefers another sort of site has to pay that difference too. A removed host atom goes to a reservoir at either of two limits. Each is where the host meets that pure element (hexagonal close-packed Ti; N₂ gas) or, if that comes first, where the other element's vacancies cost nothing. Each method has its own limits, which are named as in r²SCAN. These are outer bounds, which ignore antisites, the host's other compounds and any that the guest would form. A relaxation volume is by how much the defect would swell a free crystal, and directions are on the conventional cell's three axes.", "known_errors": "Against measurements, the main method's activation energies with equilibrium vacancies, taken at a pure element's chemical potential or midway between the two and not at these records' narrower limits, were 51% off on average (2.25 eV, and at worst 101% too high, for Mo in MoSi₂) for 10 cases in TiC, ZrC, NbC, NiAl, MoSi₂, TiSi₂, CoSi₂ and TiN, and 9 were too high. That misses our mark for the values. The other functionals erred alike. The cell's size and the search's limits explain a part. The rest, which wasn't tested, is probably that real samples are off stoichiometry, and diffuse by clusters of defects or along boundaries. So diffusion in a real film may be many decades faster. The barrier wasn't checked apart from the other terms. In tests, a final mesh 1.6 times as dense moved 9 barriers by 0.01 eV on average (0.4% of their size, and 0.03 eV at most), and 21 vacancies' formation energies by 0.03 eV on average (1.4% of their size, and 0.13 eV at most). Cells of twice the size moved 14 barriers by 0.09 eV on average (3.0% of their size, and 0.39 eV at most), and 12 vacancies' formation energies by 0.07 eV on average (2.3% of their size, and 0.29 eV at most). VASP in our DFT code's place moved 7 barriers by 0.01 eV on average (0.3% of their size, and 0.02 eV at most), and 4 vacancies' formation energies by 0.01 eV on average (0.3% of their size, and 0.02 eV at most). The search can miss a lower path or form. Of 53 routes that a test searched again, twice as hard and with other potentials, 4 ended with a saddle or a resting form over 0.1 eV lower, and 2 with one that much higher, by up to 23% of the barrier. Binding energies are less sure in proportion. The denser mesh moved 7 of them by 0.03 eV on average (9% of their size, and 0.06 eV at most), and the larger cells moved 10 by 0.04 eV (10%, and 0.14 eV at most).", "host": {"name": "TiN", "structure": "rock salt", "space_group": "Fm-3m (225)", "r²SCAN lattice constants, Å": [4.232, 4.232, 4.232], "r²SCAN bulk modulus, GPa": 296, "supercell": "128 sites, at least 11.97 Å from their images", "formation energy, eV per atom": {"r²SCAN": -1.95, "PBEsol": -1.93, "RPBE": -1.52, "optB86b-vdW": -1.94}, "r²SCAN mean Bader charges, e": {"Ti": 1.83, "N": -1.83}, "r²SCAN chemical potentials, in eV from the pure elements'": {"Ti-rich (where N vacancies cost nothing)": {"Ti": -0.89, "N": -3.01}, "N-rich (where Ti vacancies cost nothing)": {"Ti": -3.11, "N": -0.8}}}, "values": {"migration barrier, eV": {"r²SCAN": 3.77, "PBEsol": 3.92, "RPBE": 3.49, "optB86b-vdW": 3.8}, "vacancy's formation energy, eV": {"against pure Ti": {"r²SCAN": 3.11, "PBEsol": 3.63, "RPBE": 2.75, "optB86b-vdW": 3.46}, "Ti-rich (where N vacancies cost nothing)": {"r²SCAN": 2.22, "PBEsol": 2.54, "RPBE": 1.76, "optB86b-vdW": 2.52}, "N-rich (where Ti vacancies cost nothing)": {"r²SCAN": 0.0, "PBEsol": 0.0, "RPBE": 0.0, "optB86b-vdW": 0.0}}, "activation energy with equilibrium vacancies, eV": {"Ti-rich (where N vacancies cost nothing)": {"r²SCAN": 6.02, "PBEsol": 6.49, "RPBE": 5.28, "optB86b-vdW": 6.34}, "N-rich (where Ti vacancies cost nothing)": {"r²SCAN": 3.8, "PBEsol": 3.95, "RPBE": 3.51, "optB86b-vdW": 3.83}}, "binding energy of the lowest pair, eV": {"r²SCAN": -0.03, "PBEsol": -0.03, "RPBE": -0.02, "optB86b-vdW": -0.03}, "activation energy at a fixed concentration of vacancies, eV": {"r²SCAN": 3.8, "PBEsol": 3.95, "RPBE": 3.51, "optB86b-vdW": 3.83}, "r²SCAN binding energy of a pair 5.18 Å apart, eV": -0.03, "the path's highest hop that moves the guest": {"in which": "the guest moves 2.84 Å", "its top over the lowest pair, eV": {"r²SCAN": 2.56, "PBEsol": 2.57, "RPBE": 2.27, "optB86b-vdW": 2.54}}, "directions": "That barrier is for travel in all three dimensions.", "agreement": "r²SCAN, PBEsol, RPBE and optB86b-vdW put the migration barrier from 3.49 to 3.92 eV, a spread of 11% of r²SCAN's value."}, "rates": {"about": "Each is log₁₀ of a rate in s⁻¹, as ν exp(−E/kT) with that functional's energy. ν is 6.5 THz, the frequency in a sine-shaped well of the limiting hop's r²SCAN height, length and mass. That leaves out the entropy and the number of equivalent hops, which can add two or more decades, and an error of 0.1 eV is 0.75 decades at 400 °C.", "one pair's passages over the highest saddle": {"100 °C": {"r²SCAN": -38.1, "PBEsol": -40.1, "RPBE": -34.3, "optB86b-vdW": -38.5}, "400 °C": {"r²SCAN": -15.4, "PBEsol": -16.5, "RPBE": -13.3, "optB86b-vdW": -15.7}, "800 °C": {"r²SCAN": -4.9, "PBEsol": -5.6, "RPBE": -3.6, "optB86b-vdW": -5.0}}}, "the lowest form, in r²SCAN": {"form": "The guest is on a site of Ti, 0.01 Å from its centre. Empty site: Ti (5.2 Å from the guest).", "guest's nearest atoms' distances, Å": {"N": [2.2, 2.21, 2.21, 2.21, 2.21, 2.21]}, "guest's Bader charge, e": 0.81, "guest's Bader volume, Å³": 5.7, "guest's moment, μB": 0.0, "relaxation volume, Å³": -1.1, "atoms around the guest (x y z from it, Å)": "N 0.00 0.00 2.20; N 0.00 2.21 0.00; N 2.21 0.00 0.00; N -2.21 0.00 -0.01; N 0.00 -2.21 -0.01; N -0.01 -0.01 -2.21; Ti 2.10 2.10 -0.05; Ti 0.00 -2.10 2.10; Ti -2.10 0.00 2.10; Ti -2.10 2.10 -0.01; Ti 2.10 -2.11 -0.01; Ti 0.00 2.10 -2.11; Ti 2.10 0.00 -2.11; Ti -2.11 -2.11 -0.01; Ti -2.10 0.00 -2.12; Ti 0.00 -2.10 -2.12; Ti 0.05 2.10 2.15; Ti 2.10 0.05 2.15"}, "the highest saddle, in r²SCAN": {"on a hop in which": "an atom of Ti moves 2.84 Å", "that atom's nearest atoms' distances, Å": {"N": [1.86, 1.86, 2.08, 2.08], "Na": [2.33]}, "guest's nearest atoms' distances, Å": {"N": [2.12, 2.13, 2.13, 2.27, 2.27, 2.38], "Ti": [2.33]}, "guest's Bader charge, e": 0.8, "guest's Bader volume, Å³": 5.6, "guest's moment, μB": 0.0, "relaxation volume, Å³": 4.9, "atoms around the guest (x y z from it, Å)": "N 0.11 0.11 -2.12; N 0.11 -2.13 0.13; N -2.13 0.11 0.13; N 0.21 2.25 0.18; N 2.25 0.21 0.18; Ti 1.15 1.15 1.67; N -0.07 -0.07 2.38; Ti 0.11 -2.01 -2.00; Ti -2.01 0.11 -2.00; Ti -2.01 -2.01 0.13; Ti -1.96 2.21 0.19; Ti 2.21 -1.96 0.19; Ti 2.22 0.12 -2.00; Ti 0.12 2.22 -2.00; Ti 0.14 -2.04 2.24; Ti -2.04 0.14 2.24; Ti 2.37 2.37 -0.05; N -2.00 -2.00 -2.00"}, "path": {"about": "Energies here are r²SCAN's with the quicker settings, over form A, which is the lowest with the final ones. These hops can be repeated without end, and each round advances the guest by 1.5 Å along [1 0 1] on average.", "forms": {"A": {"energy, eV": 0.0, "form": "The guest is on a site of Ti, 0.01 Å from its centre. Empty site: Ti (5.2 Å from the guest)."}, "B": {"energy, eV": 0.36, "form": "The guest is on a site of Ti, 0.07 Å from its centre. Empty site: Ti (2.9 Å from the guest)."}}, "hops": [{"from": "B", "to": "B", "in which": "an atom of Ti moves 2.84 Å", "top, eV": 3.74}, {"from": "B", "to": "B", "in which": "the guest moves 2.84 Å", "top, eV": 2.56}]}, "run_times": ["r²SCAN relaxation of the perfect supercell, in our DFT code (128 atoms): 56 s on 16 vCPUs (AMD EPYC).", "r²SCAN single points at the full cutoff, on the fine mesh with a search for lower electronic states, and on the coarse mesh, in our DFT code, 6 runs (127 to 128 atoms): 344 to 1,370 s each on 32 vCPUs (AMD EPYC, Intel Xeon).", "single points in PBEsol, RPBE, optB86b-vdW, in our DFT code, 4 runs (127 to 128 atoms): 116 to 826 s each on 8 vCPUs (AMD EPYC, Intel Xeon).", "relaxations of a reference crystal or molecule in each functional, in our DFT code, 8 runs (2 atoms): 6 to 14 s each on 8 vCPUs (AMD EPYC).", "a search for forms and paths with the learned potential PET-OMat-S 1.0, which only proposes structures (127 atoms): 232 s on 8 vCPUs (Intel Xeon).", "a stretch of the search for the lowest path, which is many r²SCAN relaxations and elastic bands, in our DFT code (127 atoms): 2,164 s on 16 vCPUs (Intel Xeon).", "a search for single sites' forms with the learned potential PET-OMat-S 1.0, which only proposes structures, 2 runs (127 to 128 atoms): 76 to 436 s each on 4 vCPUs (AMD EPYC).", "r²SCAN relaxations of one site, in our DFT code, 2 runs (127 to 128 atoms): 64 to 96 s each on 8 vCPUs (AMD EPYC, Intel Xeon)."]}